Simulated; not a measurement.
{"property": "binding of a point defect to a dislocation", "host": "ZnS", "host_structure": "zinc-blende", "dislocation": "perfect screw dislocation", "burgers_vector": "1/2⟨110⟩, 3.81 Å long", "line": "⟨110⟩", "form": "shuffle set, in the middle of a six-membered ring (rings as seen along the line)", "defect": "interstitial Cu", "series": ["Interstitials at the perfect screw dislocation (shuffle set) in ZnS, by defect", "Interstitial Cu at the dislocations of ZnS, by dislocation"], "definition": "The defect's energy in the perfect crystal less that at its best place found at the core, each over the same cell without it, so that a positive value means attraction. The defect is defined by the atoms added and removed, and may take any shape. The main value has the Fermi level at the middle of each method's own gap, and on each side the charge that HSE06 makes stable there, among those found. The cores' own bands keep their filling.", "cell": "A periodic cell of 576 atoms, 15.2 Å long along the line, has two straight dislocations of opposite sign. Each lies 19 Å from the nearest other, and the cell was strained to cancel its mean stress, except along the line. They were begun undissociated, and the cell is too small for widely split partials. One dislocation takes the defect.", "method": "Plane-wave PAW DFT in our DFT code, at 0 K, with no vibrations or spin–orbit coupling. Every run has a cutoff of 330 eV (the middle of its fade, and below the program's default for many elements) and Gaussian smearing of 0.01 eV. r²SCAN relaxed the structures, at its own lattice. The values in HSE06 and a dielectric-dependent r²SCAN hybrid (18.4% exact exchange, which is 1/ε∞ in r²SCAN) are single points on those. Each supercell's energy follows our DFT code's search for lower electronic states, magnetic ones included. The reference is a perfect supercell of 576 atoms with the same length along the line. Forces are under 0.02 eV/Å, at the k-point (¼, ¼, ¼). Charged cells have Kumagai and Oba's correction, with r²SCAN's static permittivity (a mean of 8.5), and the two cells are aligned by the potential at the atoms farthest from the cores. A charge counts only where our own test finds its carriers bound to the defect, and not spread through the cell or along a core. A carrier that only a hybrid's own relaxation would trap is missed.", "search": "At the core the learned potential PET-MAD made 93 relaxations, from unlike hollows and other places and from random leaps. At each charge of the main search another learned potential relaxed 73 starts. In 256 more in all, the interstitial had changed places with a near atom. DFT relaxed 26 structures: the lowest of those, and at other charges its own lowest. The perfect crystal was searched likewise, with 13 in DFT.", "known_errors": "This kind of calculation missed its small check against measurements. In Si, r²SCAN binds neutral O 44% and neutral B 90% more strongly than measured, and neutral Au 53% more weakly, though measurements average over sites. A weaker check of sites, mostly against images of nitride alloys, passed with 9 of 10: in eight cases in GaN, AlN and diamond (four from one experiment) r²SCAN puts the solute on the observed side of the core, as its size alone would, and in GaN it picks the dislocation that gathers more Al, but not the one that gathers more Mg. Binding energies in other hosts, and the charge levels, are unchecked. In 15 repeats, a cell with 1.8 times the atoms changed r²SCAN's binding by 0.025 eV (3%) on average, and by up to 0.08 eV (20%) for a charged dopant in GaAs. In 5, a longer line changed it by 0.016 eV (1%) on average. In 29 random cases, two searches from different seeds, one twice as wide and neither with exchanges of atoms, gave main values within 0.05 eV in 25. For a vacancy and an interstitial in SiC they differed by 0.6 and 0.7 eV (19 and 66%). In 6 cases the energy at some charge differed by over 0.1 eV, so the other charges and the levels are less sure. On 67 bindings in 14 semiconductors, r²SCAN in VASP differed by 0.024 eV (2%) on average, and at most by 0.18 eV (43%), for Cu in InP. That leaves out five in which VASP ended in another spin state, and those in which it gave no value. In 58 tests of r²SCAN, PBEsol and RPBE on small cells, these settings gave forces within 0.5% of those at 600 eV with the default cores.", "doubts": ["Some of these results are doubtful; see the notes after them."], "charge": {"at_the_core": 1, "in_the_perfect_crystal": 1}, "binding_energy_eV": {"r²SCAN": 0.93, "HSE06": 0.65, "dielectric-dependent r²SCAN hybrid": 0.82}, "agreement": "All find attraction. They span 0.28 eV, or 35% of their mean size.", "by_charge": {"+3": {"r²SCAN at the core": "leaves holes in a band", "r²SCAN in the perfect crystal": "leaves holes in a band"}, "+2": {"r²SCAN at the core": "2 S at 2.15 Å, 1.0 μB", "r²SCAN in the perfect crystal": "not calculated"}, "+1": {"r²SCAN at the core": "2 S + 2 Zn at 2.13–2.66 Å, 0.0 μB", "r²SCAN in the perfect crystal": "4 S + 6 Zn at 2.36–2.80 Å, 0.0 μB", "binding_eV": {"r²SCAN": 0.93, "HSE06": 0.65}}, "0": {"r²SCAN at the core": "2 S + 2 Zn at 2.17–2.52 Å, 1.0 μB", "r²SCAN in the perfect crystal": "3 S + 1 Zn at 2.18–2.37 Å, 1.0 μB, and metastable, as freeing carriers to a band gains 0.39 eV"}, "−1": {"r²SCAN at the core": "2 S + 3 Zn at 2.19–2.62 Å, 0.0 μB", "r²SCAN in the perfect crystal": "3 S + 1 Zn at 2.19–2.40 Å, 0.0 μB, and metastable, as freeing carriers to a band gains 0.26 eV"}, "−3": {"r²SCAN at the core": "leaves electrons in a band", "r²SCAN in the perfect crystal": "leaves electrons in a band"}}, "charge_levels": {"about": "Transitions between the charges that count, in eV above the perfect crystal's valence edge, so with no shallow, hydrogen-like ones. HSE06 has only the charges that r²SCAN makes stable, or nearly so, in or near its gap, at the core or in the crystal. The core's are given only within the window in which the clean core stays neutral, as judged by the clean array's bands and by opening a bond to trap two carriers. Here it's narrowed by a deeper trap, which separate runs found by relaxing a guest's charged form without the guest.", "r²SCAN": {"crystal's_gap": 2.71, "in_the_perfect_crystal": "none found", "window": [0.12, 2.52], "at_the_core": {"+1/0": 1.88, "0/−1": 2.12}, "binding_eV_with_the_Fermi_level_at_the_window's_ends": [0.93, 1.97]}, "HSE06": {"crystal's_gap": 3.38, "in_the_perfect_crystal": "none found", "window": [0.43, 3.19], "at_the_core": {"+2/+1": 0.49, "+1/0": 2.49, "0/−1": 2.64}, "binding_eV_with_the_Fermi_level_at_the_window's_ends": [0.72, 1.91]}}, "by_place": {"about": "r²SCAN's binding at each unlike place that it relaxed, with the charge +1 there and in the perfect crystal.", "columns": ["x from the core's middle (Å)", "y", "the clean site's volume (% over the crystal's)", "nearest atoms", "binding (eV)"], "rows": [[1.5, 1.2, 0.6, "2 S + 2 Zn at 2.13–2.66 Å", 0.93], [2.8, -1.9, -0.7, "2 S + 1 Zn at 2.13–2.63 Å", 0.87], [2.6, -1.8, -0.7, "2 S + 1 Zn at 2.12–2.52 Å", 0.85], [-2.8, -1.6, 0.4, "3 S + 3 Zn at 2.22–2.73 Å", 0.26], [4.6, 3.7, 0.6, "4 S + 5 Zn at 2.34–2.91 Å", 0.07]]}, "structures_in_r²SCAN": {"about": "Of the main states. Atoms are given in Å from the guest, with z along the line, and at the core y normal to {111}. The crystal's nearest neighbours are 2.33 Å apart. An interstitial's clean site is the six nearest atoms of the clean cell. A Löwdin charge depends on its basis, and suits only a comparison of the two places.", "clean_core": {"period_ang": 3.81, "in_7.62_ang_of_line": {"rings_of_3_4_5_or_7_atoms": {}, "atoms_without_their_four_usual_neighbours": {}}, "shortest_and_longest_bonds_ang": {"Zn–S": [2.28, 2.53]}, "least_and_greatest_bond_angle_deg": [91, 132]}, "at_the_core": {"ang_from_the_core's_middle": 2.0, "clean_site's_Voronoi_volume_percent_over_the_crystal's": 0.6, "electron's_potential_energy_at_the_clean_site_over_the_far_atoms'_eV": 0.01, "nearest_atoms": "2 S + 2 Zn at 2.13–2.66 Å", "host_atoms_that_moved_over_0.3_bonds": 5, "Lowdin_charge_e": 0.49, "moment_added_to_the_cell_muB": 0.0, "charge_correction_eV": 0.08, "atoms": ["Cu 0.00 0.00 0.00", "S 0.08 0.01 -2.13", "S -0.04 -0.03 2.14", "Zn -1.75 1.28 1.52", "Zn -0.08 -2.33 1.28", "Zn 2.20 0.97 -1.82", "Zn 2.11 0.94 2.11", "S 3.16 0.13 0.12", "Zn -1.73 1.27 -2.35", "S 1.05 -2.99 -0.65", "Zn -0.05 -2.28 -2.67", "S -2.28 -2.87 0.60", "S -1.45 3.46 1.11", "Zn 3.23 -2.20 -0.30", "S 1.93 3.25 -1.27", "S -3.71 0.24 1.83", "S -3.69 0.24 -1.98"]}, "in_the_perfect_crystal": {"nearest_atoms": "4 S + 6 Zn at 2.36–2.80 Å", "host_atoms_that_moved_over_0.3_bonds": 0, "Lowdin_charge_e": 0.63, "moment_added_to_the_cell_muB": 0.0, "charge_correction_eV": 0.09, "atoms": ["Cu 0.00 0.00 0.00", "S 2.22 0.79 0.00", "S 0.00 -2.36 0.00", "S -1.12 0.79 -1.92", "S -1.11 0.79 1.93", "Zn 2.27 -1.61 0.00", "Zn 1.13 1.62 -1.97", "Zn -1.15 -1.61 -1.97", "Zn 1.14 1.62 1.98", "Zn -1.14 -1.61 1.98", "Zn -2.28 1.62 0.00"]}}, "notes_on_the_results": {"doubts": ["Atoms over two bonds from the defect moved by up to 0.8 Å, so the core has shifted or been rebuilt, and the value holds for one defect in each 15 Å of line."]}, "run_times": ["r²SCAN relaxation of the host alone in the dipole's cell, with a search for lower electronic states, in our DFT code (576 atoms): 40 s on one H100.", "a search of a defect's sites and shapes, with the learned potential PET-MAD, 2 runs (576 atoms): 355 to 590 s each on 16 vCPUs (AMD EPYC 9755).", "r²SCAN relaxation of the defect in the dipole's cell, with a search for lower electronic states, in our DFT code, 26 runs (577 atoms): 55 to 268 s each on one H100.", "relaxations with a learned potential, and not DFT, 17 runs (577 atoms): 5 to 25 s each on one shared H100.", "r²SCAN relaxation of the host after the guest has left, in the dipole's cell, with a search for lower electronic states, in our DFT code, 7 runs (576 atoms): 42 to 55 s each on one H100.", "HSE06 single point of the defect in the dipole's cell, with a search for lower electronic states, in our DFT code, 4 runs (577 atoms): 112 to 119 s each on one H100.", "HSE06 single point of the host alone in the dipole's cell, with a search for lower electronic states, in our DFT code (576 atoms): 89 s on one H100.", "r²SCAN relaxation of carriers that the clean core traps, in the dipole's cell, with a search for lower electronic states, in our DFT code, 2 runs (576 atoms): 45 to 57 s each on one H100.", "dielectric-dependent r²SCAN hybrid single point of the defect in the dipole's cell, with a search for lower electronic states, in our DFT code (577 atoms): 146 s on one H100.", "dielectric-dependent r²SCAN hybrid single point of the host alone in the dipole's cell, with a search for lower electronic states, in our DFT code (576 atoms): 123 s on one H100.", "r²SCAN relaxation of the host alone in the perfect supercell, with a search for lower electronic states, in our DFT code (576 atoms): 36 s on one H100.", "r²SCAN relaxation of the defect in the perfect supercell, with a search for lower electronic states, in our DFT code, 13 runs (577 atoms): 50 to 155 s each on one H100.", "HSE06 single point of the defect in the perfect supercell, with a search for lower electronic states, in our DFT code, 2 runs (577 atoms): 113 to 115 s each on one H100.", "HSE06 single point of the host alone in the perfect supercell, with a search for lower electronic states, in our DFT code (576 atoms): 92 s on one H100.", "dielectric-dependent r²SCAN hybrid single point of the defect in the perfect supercell, with a search for lower electronic states, in our DFT code (577 atoms): 136 s on one H100.", "dielectric-dependent r²SCAN hybrid single point of the host alone in the perfect supercell, with a search for lower electronic states, in our DFT code (576 atoms): 130 s on one H100."]}